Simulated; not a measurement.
{"formula": "K2ZnCl4", "space_group": "Pna2_1", "property": "dielectric response", "method": {"name": "r²SCAN perturbation theory for the field, and r²SCAN+rVV10 finite displacements for the vibrations, at 0 K", "program": "dft", "known_error": "In our tests against measurements, in r²SCAN, electronic permittivities of main-group and closed-shell compounds were typically 4% too high (65 crystals)."}, "notes": ["The indices and the reflectance, at normal incidence, hold well below the gap and above the vibrations, and the polarisability is by Clausius and Mossotti's relation. A single permittivity is a mean over directions, and the single index and the reflectance follow from the mean electronic permittivity. The principal indices are listed lowest first, and the birefringence is their spread.", "Tensors have x along a and y in the plane of a and b, and a Born tensor is that of the atom at its site's listed position, with a row for each direction of the field. An element's sites are numbered in the structure's order.", "The listed frequencies are harmonic, at Γ and transverse, with each degenerate set given once, and a negative one is imaginary. Stability away from Γ wasn't calculated.", "The remaining notes are on the crystal's structure and ground state.", "The gap of a halide in r²SCAN+rVV10 is typically 25 to 35% too narrow, by our tests."], "structure": {"cell": {"a": 8.83, "b": 12.405, "c": 7.012}, "sites": [["K", "4a", 0.0192, 0.1787, 0], ["K", "4a", 0.1156, 0.4304, 0.4989], ["Zn", "4a", 0.2162, 0.0746, 0.4978], ["Cl", "4a", 0.0362, 0.9205, 0.9932], ["Cl", "4a", 0.1766, 0.6534, 0.7417], ["Cl", "4a", 0.1861, 0.4051, 0.9982], ["Cl", "4a", 0.1785, 0.6542, 0.2541]], "relaxed_in": "r²SCAN+rVV10", "starting_structure": "a calculated one from the Materials Project"}, "values": {"static_permittivity": null, "electronic_permittivity": 2.53, "ionic_permittivity": null, "refractive_index": 1.59, "principal_refractive_indices": [1.574, 1.592, 1.602], "birefringence": 0.027, "reflectance_below_the_gap": 0.052, "electronic_polarisability_Å3_per_formula_unit": 15.5, "static_permittivity_tensor": null, "electronic_permittivity_tensor": [[2.57, 0, 0], [0, 2.48, 0], [0, 0, 2.53]], "born_charges_e": [{"site": "K1", "mean": 1.22, "tensor": [[1.22, 0, 0], [-0.02, 1.28, 0], [0, 0, 1.15]]}, {"site": "K2", "mean": 1.21, "tensor": [[1.35, 0.03, 0], [0.02, 1.09, 0], [0, 0, 1.19]]}, {"site": "Zn", "mean": 1.79, "tensor": [[1.88, 0.01, 0], [0.01, 1.66, 0], [0.01, 0, 1.82]]}, {"site": "Cl1", "mean": -1.03, "tensor": [[-1.53, -0.03, 0.01], [0, -0.78, -0.01], [0.01, 0, -0.79]]}, {"site": "Cl2", "mean": -1.06, "tensor": [[-0.97, 0.11, -0.14], [0.09, -0.93, 0.26], [-0.22, 0.28, -1.27]]}, {"site": "Cl3", "mean": -1.07, "tensor": [[-0.97, -0.2, 0], [-0.2, -1.39, 0], [0, 0, -0.83]]}, {"site": "Cl4", "mean": -1.06, "tensor": [[-0.97, 0.11, 0.13], [0.09, -0.93, -0.26], [0.22, -0.28, -1.27]]}], "infrared_active_frequencies_cm-1": [-32, -8, 8, 19, 28, 32, 37, 43, 50, 56, 58, 62, 64, 66, 67, 75, 76, 78, 79, 80, 86, 87, 88, 89, 93, 104, 106, 110, 112, 112, 115, 117, 120, 123, 126, 128, 129, 131, 133, 134, 136, 140, 142, 149, 151, 158, 163, 165, 281, 288, 292, 292, 293, 298, 304, 308, 312, 322, 324, 325], "permittivity_that_each_adds": null, "other_optical_frequencies_cm-1": [-35, 25, 55, 57, 63, 68, 74, 80, 83, 104, 108, 120, 125, 129, 137, 157, 162, 288, 292, 304, 327], "highest_polar_longitudinal_frequency_cm-1": 342}, "ground_state": {"method": "r²SCAN+rVV10", "program": "dft", "energy_above_hull_meV_per_atom": 8, "magnetic_order": "none"}, "notes_on_the_results": {"notes": ["The static permittivity is too unsure to count as a result. A vibration at Γ is imaginary, at 35i cm⁻¹, so in r²SCAN+rVV10 the crystal would distort, unless zero-point motion or heat holds it. The ions' response holds only at a minimum. Moving the atoms along the vibration at 35i cm⁻¹ would lower the space group to P2_1. From the electrons and the real vibrations alone, the static permittivity would be 5.16 along a, 6.16 along b and 194 along c, with a mean of 68.3.", "The lowest optical vibration's kinetic energy is 79% Cl and 19% K, and the highest one's 67% Cl and 32% Zn.", "By site, the lowest vibration's kinetic energy is 54% Cl1 and 16% K1.", "The remaining notes are on the crystal's structure and ground state.", "The crystal's structure is within 0.1 Å of space group Pnma.", "The crystal lies 8 meV per atom above another structure of this formula, in space group Pna2_1."]}, "run_times": {"this_property": ["r²SCAN+rVV10 finite-difference Γ-point phonons with their ground state (28 atoms, 18 k-points): 4.5 min on 16 vCPUs (Intel Xeon).", "r²SCAN DFPT permittivity and Born charges with their ground state (28 atoms, 18 k-points, further k-points of its own for the field's response): 54 s on 16 vCPUs (Intel Xeon).", "Together these used 87 vCPU-minutes."]}}